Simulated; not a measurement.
{"formula": "NiInSn", "space_group": "F-43m", "property": "orbital make-up of the electronic states", "method": {"name": "r²SCAN, with Löwdin's projections of the states", "program": "our DFT code", "known_error": "In our tests on 61 crystals, our DFT code and VASP agreed within 0.05 eV on a centre and 1 point on a share nine times in ten, but another choice of orbitals often changes a share by 10 to 60% of itself, and typically moves a centre by 0.1 eV, or by 0.3 for an early metal's d and 0.7 for a metal's p."}, "notes": ["Our DFT code projects the states on free atoms' orbitals, made orthogonal by Löwdin's method, and our own script averages over energy, so counts and shares are approximate.", "A shell's centre is the mean energy of the middle 80% of its filled states, over all its element's atoms, and its marks are the means around their 10% and 90% points. Its count includes its share of the bonds, so a formally empty shell has one too.", "Energies are from the Fermi level, and states are counted down to −12 eV, or −17 for In 5s, In 5p, Sn 5s and Sn 5p. A shell may have gaps between its marks, so its centre is a mean and needn't be a level. Weight in a distant band can pull a mark far out, and the centre too.", "Densities of states are of both spins, and are converged to about 5%, except beside narrow peaks and in dips. Those at the Fermi level are averaged over about 0.1 eV, so beside a steep edge they take in its tail.", "The rest of the states lies in shells that aren't named, such as most elements' outer s, or in no orbital, as between the atoms. Most metals' empty p shells aren't projected on, so their neighbours' counts and shares take in part of that weight.", "These states are calculated without spin–orbit coupling, which would split In 5p and Sn 5p."], "structure": {"cell": {"a": 6.168}, "sites": [["Ni", "4a", 0, 0, 0], ["In", "4c", 0.25, 0.25, 0.25], ["Sn", "4d", 0.75, 0.75, 0.75]], "relaxed_in": "r²SCAN", "starting_structure": "a calculated one from the Open Quantum Materials Database"}, "values": {"filled_shells": {"Ni 3d": {"electrons_per_atom": 8.9, "centre_eV": -1.98, "lower_mark_eV": -3.1, "upper_mark_eV": -1.1}, "In 5s": {"electrons_per_atom": 1.2, "centre_eV": -6.02, "lower_mark_eV": -9.6, "upper_mark_eV": -2.4}, "In 5p": {"electrons_per_atom": 2.1, "centre_eV": -3.95, "lower_mark_eV": -9.0, "upper_mark_eV": -0.8}, "Sn 5s": {"electrons_per_atom": 1.3, "centre_eV": -7.67, "lower_mark_eV": -10.1, "upper_mark_eV": -3.2}, "Sn 5p": {"electrons_per_atom": 2.7, "centre_eV": -3.48, "lower_mark_eV": -7.1, "upper_mark_eV": -0.7}}, "states_at_the_fermi_level_per_eV_per_atom": 0.34, "mean_states_per_eV_per_atom_in_ranges_from_the_fermi_level": {"−1.5 to 0 eV": 0.64, "−0.3 to 0 eV": 0.38, "0 to 0.3 eV": 0.33, "0 to 1.5 eV": 0.32}, "shares_at_the_fermi_level_percent": {"Sn 5p": 33, "Ni 3d": 29, "In 5p": 22, "Sn 5s": 5, "In 5s": 4, "the rest": 7}, "states_at_the_fermi_level_per_eV_per_atom_of_its_element": {"Ni 3d": 0.29, "In 5s": 0.041, "In 5p": 0.22, "Sn 5s": 0.05, "Sn 5p": 0.34}}, "ground_state": {"method": "r²SCAN", "program": "our DFT code", "energy_above_hull_meV_per_atom": 0, "magnetic_order": "none"}, "notes_on_the_results": {"notes": ["Within 1.5 eV of the Fermi level the density of states, per eV and atom and averaged over about 0.1 eV, is highest (1.04) at the lower end of that range. Within 1.5 eV of the Fermi level it is lowest (0.29) at +0.90 eV."]}, "run_times": {"this_property": ["Our DFT code, r²SCAN single point with density of states (3 atoms, 10×10×10 k-mesh, 18×18×18 k-mesh for the density of states): 14 s on 4 vCPUs (AMD EPYC)."]}}